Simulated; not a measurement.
{"formula": "Ce2H4Se", "space_group": "R-3m", "property": "band gap and magnetic moments under pressure", "method": {"name": "r²SCAN, from cells of slightly less and more volume with the shape and atoms relaxed, at 0 K", "program": "dft", "known_error": "In our tests of r²SCAN on nine mostly stiff crystals without moments, the gap's dE/d ln V was on average 1.0 eV from the measured one and its dE/dP 7 meV per GPa, though a soft crystal's error per GPa can be many times that, and those tests say nothing of a magnet's slopes."}, "notes": ["The remaining notes are on the crystal's structure and ground state.", "r²SCAN leaves the 4f electron of trivalent Ce at the Fermi level, which can make an insulator a metal. A partly filled 4f shell has several states in r²SCAN, and a calculation can end in one that is up to 0.1 eV per atom above the lowest.", "Beside the open 4f shell of trivalent Ce, Eu or Yb, the gap in r²SCAN usually opens at the 4f levels, and was 4 to 8 times too narrow in our tests on five oxides.", "r²SCAN can choose the wrong magnetic order, or give one to a crystal that really has none."], "caution": "The crystal's structure or ground state is in some doubt; see the notes after the results.", "structure": {"cell": {"a": 3.984, "c": 22.434}, "sites": [["Ce", "6c", 0, 0, 0.2426], ["H", "6c", 0, 0, 0.1361], ["H", "6c", 0, 0, 0.4334], ["Se", "3a", 0, 0, 0]], "relaxed_in": "r²SCAN", "starting_structure": "a calculated one, made by putting other elements into a structure from the Materials Project or the Crystallography Open Database and relaxing it with the learned potential PET-OMat"}, "values": {"gap_slope_with_pressure_meV_per_GPa": -29.2, "gap_slope_with_log_volume_eV": 2.09, "least_direct_gap_slope_with_log_volume_eV": 2.75, "log_moment_slope_with_log_volume": 0.08, "hydrostatic_bulk_modulus_GPa": 71.8}, "ground_state": {"method": "r²SCAN", "program": "dft", "energy_above_hull_meV_per_atom": 0, "band_gap_eV": 0.53, "magnetic_order": "ferromagnetic", "kind_of_order_is_decided_in_this_method": false}, "notes_on_the_results": {"notes": ["With 2% less and more volume (steps of 0.02 in ln V), and the shape and atoms relaxed, in the same magnetic order, the pressure changes by +1.49 and −1.38 GPa, which is a bulk modulus of 71.8 GPa. Each 1% of volume changes a by 0.31% and c by 0.38%.", "The r²SCAN gap changes by −43 meV when squeezed and by +40 meV when stretched, so dE/d ln V is 2.09 eV and dE/dP is −29.2 meV per GPa.", "The least direct gap changes by −58 meV when squeezed and by +52 meV when stretched, so its dE/d ln V is 2.75 eV and its dE/dP is −38.3 meV per GPa.", "The integral of the spin density's size, which is 0.31 μB per atom, changes by −0.16% when squeezed and by +0.15% when stretched, so d ln m/d ln V is 0.08. The net moment doesn't change.", "The remaining notes are on the crystal's structure and ground state.", "The magnetic order is undecided, since an order that lay near or below parallel spins in rougher runs has no final run on this structure.", "The magnetic order is in doubt, since the runs that ranked the orders may have filled the orbitals differently.", "A distortion to a lower symmetry strains the crystal by up to 0.6% and shifts atoms by up to 0.02 Å, which is averaged out in the structure that is given."]}, "run_times": {"this_property": ["r²SCAN relaxation in a fixed cell, 7 runs (14 atoms, 200 k-points, spin-polarised): from 5.4 min (3 steps) to 9.8 min (5 steps) on 4 vCPUs (Intel Xeon), summing to 54 min.", "r²SCAN single point, 3 runs (7 atoms, spin-polarised): from 1.9 min to 2.2 min (both of those: 400 k-points) on 4 vCPUs (Intel Xeon), summing to 6.2 min.", "r²SCAN single point with band energies, 3 runs (7 atoms, spin-polarised): from 1.9 min (400 k-points, bands at 77 k-points) to 2.5 min (405 k-points, bands at 78 k-points) on 4 vCPUs (Intel Xeon), summing to 6.7 min.", "Together these used 4.5 vCPU-hours."]}}